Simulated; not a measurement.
{"material": "amorphous SiO₂/largely crystalline HfO₂ with an oxide layer of Pm", "family": "dipole layers between amorphous silica and largely crystalline hafnia", "design": {"dopant": "Pm", "codopant": null, "share": 50}, "added_cations_1e14_per_cm2": {"Pm": 7.26}, "method": "Learned potentials made this structure. NEP89 quenched the two films, and PET-MAD relaxed them, and then, with every mass set to 25 u, melted the middle of the stack at 5000 K, held it at 3200 K for 4.5 ps, cooled it to 1400 K in 9 ps and then to 100 K, and relaxed it. r²SCAN in our DFT code at 500 eV (PAW, Γ point, dipole correction) then relaxed it for up to 12 steps, towards 0.12 eV/Å. Atoms tagged 0 stayed where the potentials put them, and those tagged 2 moved as one body. The undoped stacks' and crystalline oxides' values were calculated beforehand in our DFT code, with the same PAW files. A threshold shift is the vacuum step of a blank, which is the same stack with a layer of HfO₂, less this stack's. The learned potential is poor for open 4f shells, so it melted La in place of Pm, and only the DFT relaxation tells the two apart. There Pm is trivalent, with its 4f electrons held in the core, so their levels are left out of the gap.", "check_against_measurements": "This method missed its check: for six elements, differences between mean shifts were 0.32 V off, where 0.25 was allowed and predicting no change gives 0.44. That supports a large change's direction, and not its size. The other quantities are unchecked. No measured shift was compared for Pm.", "limits": "There is no silicon channel, gate metal or fixed charge, and the layer was put at the interface by hand. The potentials have no explicit long-range electrostatics. PET-MAD's energies favour large dipoles more than r²SCAN's do, so it probably exaggerates differences between layers. The slab's free faces can set its gap. The melt's height is fixed by an assumed volume for each oxide, which the added thickness mostly repeats.", "note": "This is one small glass. Its step scatters from glass to glass by 0.6 to 1.2 V, depending on the layer, so only the mean of many is a prediction. A state's shares are as our DFT code divides it among the atoms, and another division would give other shares.", "caution": "Some of these results are doubtful; see the notes after them.", "zero_of_the_shifts": "The blank only adds HfO₂ to HfO₂, which should shift nothing, yet its vacuum step lies 0.26 ± 0.05 V from that of the stack with no layer, for an unknown cause. So the zero of these shifts is unsure by about that much, and those from the blank were mostly more negative than the measured ones.", "threshold_shift_of_all_cells_V": {"mean": -0.532, "standard_error": 0.08, "cells": 127, "mean_from_the_stack_with_no_layer": -0.267}, "r2SCAN": {"vacuum_step_hafnia_less_silica_eV": -1.589, "slab_gap_eV": 3.916, "highest_filled_state_shares": {"Si": 0.0, "O": 0.93, "Hf": 0.07, "Pm": 0.0}, "lowest_empty_state_shares": {"Si": 0.0, "O": 0.47, "Hf": 0.52, "Pm": 0.0}, "threshold_shift_V": -0.252, "largest_force_left_eV_per_angstrom": 0.079, "dopants": {"Pm": {"effective_coordination_number": 5.69, "oxygen_bond_angstrom": 2.399, "share_of_its_oxygens_on_Si": 0.39, "share_of_its_oxygens_on_Hf": 0.72}}, "Si_O_Si_bridges": 42, "oxygens_on_one_Si": 12, "O_O_bonds": 0}, "structure_from_the_learned_potentials": {"cell_angstrom": [10.5, 10.5, 30.0], "elements": "Si O O O O Si Si O O O Si O Si O O Si Si O Si Si O O O O O O O Si O O Si O O O O O O O Si O Si Si O O Si O Si O O O O Si O O O O Si O O O Si O O Si O O Si O O Si Si Si O O O O Hf O O Hf Hf O O O O O Hf O O O O O Hf O O O Hf O O O O O O Hf O O Hf Hf Hf O O O O O Hf O O Hf Hf Hf O O Hf O O Hf O O O O Hf Hf O O Hf O Hf O Hf Hf O Hf Hf O O O O Pm Pm O Pm Pm O Pm Pm Pm O O O O O O O Pm", "tags": "11111010010010001101010101001101001111001001101010010010000111100101101111211121121112111212112221221111212212122111111222222121212211222212222211111111111111111111", "positions_angstrom": [[8.246, 8.6, 14.648], [5.442, 7.401, 12.074], [3.154, 8.614, 11.623], [2.542, 8.106, 14.709], [7.287, 9.822, 15.135], [1.683, 9.349, 6.206], [9.15, 6.822, 9.936], [3.358, 4.165, 8.802], [4.925, 0.256, 5.964], [8.043, 7.81, 10.698], [9.61, 0.079, 6.391], [5.833, 0.377, 8.431], [3.362, 2.49, 11.637], [0.012, 7.313, 9.083], [5.95, 8.423, 5.634], [5.747, 9.278, 8.7], [8.368, 2.12, 10.353], [3.155, 4.027, 12.054], [7.364, 8.308, 6.478], [6.144, 1.185, 12.42], [2.105, 6.207, 8.05], [8.497, 4.428, 13.475], [8.967, 1.576, 6.212], [9.779, 9.128, 14.612], [4.511, 8.769, 7.755], [5.327, 8.816, 10.137], [7.072, 8.589, 8.062], [4.584, 9.181, 6.161], [9.799, 1.498, 10.918], [2.029, 1.6, 12.006], [1.116, 0.447, 8.511], [1.377, 0.016, 15.311], [8.209, 4.13, 6.903], [3.106, 8.949, 5.483], [7.088, 5.662, 11.907], [1.935, 6.271, 12.886], [7.103, 1.366, 11.09], [6.808, 1.933, 13.71], [8.014, 2.541, 7.135], [8.266, 6.064, 8.803], [7.066, 7.298, 11.942], [0.682, 6.831, 7.678], [0.907, 7.991, 6.6], [0.484, 10.37, 12.725], [4.322, 7.791, 10.931], [1.533, 2.036, 8.496], [0.08, 0.019, 14.324], [8.243, 2.182, 8.706], [1.546, 5.15, 10.476], [2.145, 10.183, 7.518], [6.48, 2.259, 6.727], [0.686, 0.795, 11.399], [10.131, 0.107, 7.948], [10.202, 5.732, 7.022], [5.604, 10.226, 12.672], [7.892, 6.78, 6.309], [8.597, 5.654, 7.253], [3.987, 2.076, 7.536], [8.492, 9.428, 6.071], [9.571, 5.857, 11.199], [1.705, 4.879, 12.088], [3.794, 6.507, 10.058], [8.341, 3.626, 10.874], [5.31, 1.259, 7.168], [0.48, 10.253, 5.512], [3.658, 2.034, 10.128], [3.064, 2.584, 8.734], [1.195, 10.497, 10.077], [0.634, 3.985, 12.842], [2.675, 5.5, 9.369], [2.212, 6.502, 14.482], [8.509, 4.826, 11.928], [6.436, 1.345, 17.09], [1.224, 8.734, 17.869], [2.024, 9.248, 22.703], [5.988, 5.65, 16.043], [4.452, 1.382, 17.076], [4.344, 3.034, 16.023], [9.023, 9.248, 22.702], [2.701, 9.119, 16.548], [7.744, 1.376, 15.483], [3.774, 8.922, 24.516], [7.634, 3.436, 15.871], [1.653, 5.604, 18.461], [8.728, 9.338, 18.69], [2.02, 1.275, 22.502], [7.649, 0.659, 18.709], [10.071, 4.2, 20.464], [3.85, 7.622, 17.126], [5.523, 3.996, 22.702], [0.266, 9.766, 20.877], [9.024, 4.0, 22.705], [5.967, 6.282, 20.122], [0.631, 3.009, 16.937], [3.773, 1.229, 24.456], [0.272, 6.481, 24.466], [3.775, 10.361, 22.985], [8.845, 0.829, 17.051], [7.274, 6.48, 24.461], [2.025, 4.0, 22.7], [9.264, 4.968, 17.638], [7.395, 10.345, 20.845], [4.336, 2.223, 18.974], [5.578, 9.31, 20.432], [0.276, 3.67, 24.515], [5.651, 4.579, 18.653], [5.523, 7.775, 24.092], [0.272, 10.363, 22.986], [5.301, 3.404, 20.423], [7.272, 3.67, 24.517], [10.243, 7.286, 19.837], [0.273, 8.923, 24.515], [9.021, 1.276, 22.505], [1.408, 2.444, 19.399], [2.875, 1.469, 20.197], [3.737, 2.686, 21.363], [3.732, 10.17, 20.852], [9.023, 8.676, 20.525], [8.685, 2.869, 20.832], [9.023, 7.776, 24.092], [9.025, 6.527, 22.508], [3.775, 6.48, 24.464], [5.523, 2.524, 24.091], [5.521, 1.275, 22.505], [0.273, 1.23, 24.458], [0.425, 4.108, 18.634], [7.272, 8.921, 24.516], [6.984, 2.332, 19.831], [5.521, 6.523, 22.508], [4.308, 5.168, 20.762], [9.024, 2.524, 24.091], [2.022, 7.777, 24.095], [5.908, 9.921, 18.601], [7.168, 4.662, 20.912], [0.274, 5.115, 22.992], [5.524, 9.246, 22.7], [3.774, 5.113, 22.99], [7.274, 1.229, 24.462], [7.201, 4.86, 17.378], [7.274, 5.112, 22.99], [2.022, 6.527, 22.511], [2.024, 2.525, 24.088], [7.275, 10.363, 22.988], [3.773, 3.671, 24.515], [0.946, 6.086, 15.445], [4.548, 7.704, 19.856], [3.486, 5.557, 14.869], [3.438, 9.946, 13.324], [9.969, 7.271, 17.427], [9.643, 1.334, 14.541], [6.078, 8.256, 16.848], [1.916, 7.949, 20.194], [7.079, 7.851, 20.776], [0.465, 0.794, 17.852], [3.609, 5.165, 17.134], [5.787, 4.2, 14.264], [7.078, 6.686, 18.35], [9.371, 1.641, 19.476], [4.28, 10.222, 15.818], [4.699, 2.095, 12.461], [8.19, 7.513, 15.847], [2.86, 0.33, 17.974], [7.729, 7.923, 13.278], [10.199, 3.965, 14.966]]}, "structure_after_r2SCAN": {"cell_angstrom": [10.5, 10.5, 30.0], "elements": "Si O O O O Si Si O O O Si O Si O O Si Si O Si Si O O O O O O O Si O O Si O O O O O O O Si O Si Si O O Si O Si O O O O Si O O O O Si O O O Si O O Si O O Si O O Si Si Si O O O O Hf O O Hf Hf O O O O O Hf O O O O O Hf O O O Hf O O O O O O Hf O O Hf Hf Hf O O O O O Hf O O Hf Hf Hf O O Hf O O Hf O O O O Hf Hf O O Hf O Hf O Hf Hf O Hf Hf O O O O Pm Pm O Pm Pm O Pm Pm Pm O O O O O O O Pm", "tags": "11111010010010001101010101001101001111001001101010010010000111100101101111211121121112111212112221221111212212122111111222222121212211222212222211111111111111111111", "positions_angstrom": [[8.438, 8.347, 14.52], [5.474, 7.341, 12.046], [3.139, 8.511, 11.609], [2.598, 7.874, 14.645], [7.429, 9.515, 15.029], [1.683, 9.349, 6.206], [9.164, 6.807, 9.924], [3.358, 4.165, 8.802], [4.925, 0.256, 5.964], [8.039, 7.776, 10.652], [9.61, 0.079, 6.391], [5.833, 0.377, 8.431], [3.48, 2.433, 11.615], [0.012, 7.313, 9.083], [5.95, 8.423, 5.634], [5.747, 9.278, 8.7], [8.464, 2.027, 10.332], [3.119, 3.939, 11.98], [7.364, 8.308, 6.478], [6.184, 1.092, 12.303], [2.105, 6.207, 8.05], [8.475, 4.377, 13.442], [8.967, 1.576, 6.212], [9.937, 8.952, 14.452], [4.511, 8.769, 7.755], [5.328, 8.778, 10.124], [7.072, 8.589, 8.062], [4.584, 9.181, 6.161], [9.925, 1.432, 10.884], [2.217, 1.441, 12.055], [1.116, 0.447, 8.511], [1.542, -0.138, 15.156], [8.209, 4.13, 6.903], [3.106, 8.949, 5.483], [7.089, 5.542, 11.789], [1.927, 6.138, 12.816], [7.224, 1.201, 11.032], [6.952, 1.665, 13.627], [8.014, 2.541, 7.135], [8.266, 6.064, 8.803], [7.078, 7.181, 11.863], [0.682, 6.831, 7.678], [0.907, 7.991, 6.6], [0.644, 10.194, 12.612], [4.337, 7.747, 10.922], [1.533, 2.036, 8.496], [0.231, -0.15, 14.197], [8.243, 2.182, 8.706], [1.51, 5.104, 10.417], [2.145, 10.183, 7.518], [6.48, 2.259, 6.727], [0.821, 0.722, 11.37], [10.131, 0.107, 7.948], [10.202, 5.732, 7.022], [5.405, 10.249, 12.526], [7.892, 6.78, 6.309], [8.597, 5.654, 7.253], [3.987, 2.076, 7.536], [8.492, 9.428, 6.071], [9.58, 5.825, 11.178], [1.675, 4.764, 12.009], [3.818, 6.461, 10.051], [8.418, 3.515, 10.899], [5.31, 1.259, 7.168], [0.48, 10.253, 5.512], [3.68, 1.981, 10.094], [3.064, 2.584, 8.734], [1.304, 10.448, 10.039], [0.585, 3.862, 12.728], [2.675, 5.5, 9.369], [2.229, 6.279, 14.408], [8.545, 4.765, 11.883], [6.72, 0.978, 16.937], [1.501, 8.341, 17.712], [2.322, 8.672, 22.384], [6.216, 5.34, 15.844], [4.744, 1.048, 16.81], [4.668, 2.737, 15.823], [9.32, 8.672, 22.382], [3.002, 8.752, 16.458], [7.966, 1.052, 15.337], [4.072, 8.346, 24.196], [7.918, 3.117, 15.705], [2.131, 5.289, 18.278], [8.988, 8.748, 18.396], [2.318, 0.7, 22.182], [8.004, 0.108, 18.449], [10.378, 3.712, 20.167], [4.164, 7.266, 16.949], [5.821, 3.42, 22.382], [0.559, 9.112, 20.599], [9.322, 3.424, 22.386], [6.188, 5.796, 19.912], [0.875, 2.822, 16.656], [4.071, 0.653, 24.136], [0.57, 5.905, 24.147], [4.073, 9.785, 22.666], [9.166, 0.372, 16.796], [7.571, 5.904, 24.142], [2.322, 3.424, 22.381], [9.561, 4.717, 17.363], [7.688, 9.812, 20.532], [4.674, 1.713, 18.735], [5.842, 8.818, 20.124], [0.574, 3.094, 24.195], [5.944, 4.122, 18.387], [5.821, 7.2, 23.772], [0.57, 9.787, 22.667], [5.63, 2.873, 20.143], [7.57, 3.094, 24.197], [10.493, 6.678, 19.489], [0.57, 8.348, 24.195], [9.319, 0.7, 22.185], [1.763, 2.158, 19.044], [3.128, 1.018, 19.907], [4.06, 2.15, 21.094], [4.013, 9.701, 20.522], [9.302, 8.061, 20.232], [9.066, 2.29, 20.518], [9.32, 7.2, 23.773], [9.322, 5.951, 22.188], [4.072, 5.904, 24.144], [5.82, 1.948, 23.772], [5.819, 0.699, 22.186], [0.571, 0.654, 24.138], [0.775, 3.899, 18.383], [7.569, 8.345, 24.196], [7.369, 1.825, 19.554], [5.819, 5.947, 22.188], [4.58, 4.602, 20.493], [9.321, 1.949, 23.771], [2.32, 7.201, 23.776], [6.222, 9.397, 18.285], [7.449, 4.184, 20.608], [0.572, 4.539, 22.673], [5.822, 8.67, 22.38], [4.072, 4.538, 22.671], [7.572, 0.653, 24.143], [7.479, 4.565, 17.174], [7.572, 4.536, 22.67], [2.32, 5.951, 22.191], [2.321, 1.949, 23.768], [7.572, 9.787, 22.669], [4.071, 3.095, 24.196], [0.903, 5.884, 15.297], [4.752, 7.209, 19.685], [3.464, 5.306, 14.799], [3.358, 9.79, 13.316], [10.206, 7.002, 17.165], [9.827, 1.19, 14.361], [6.346, 7.826, 16.599], [2.15, 7.442, 19.848], [7.334, 7.347, 20.539], [0.826, 0.699, 17.437], [3.986, 4.853, 16.903], [6.162, 3.879, 14.1], [7.258, 6.336, 18.127], [9.774, 1.017, 19.24], [4.463, 9.911, 15.561], [4.953, 2.274, 12.315], [8.44, 7.211, 15.666], [3.083, 0.009, 17.731], [7.84, 7.71, 13.18], [10.248, 3.802, 14.847]]}, "notes_on_the_results": {"known_limit": "Where our DFT code holds a lanthanide's 4f shell in the core, it uses pslibrary's PAW files with an added f projector. That projector was set by agreement with VASP, so a repeat in VASP isn't wholly independent. "}, "run_times": ["melt and quench of 2 cells with the learned potential PET-MAD, 64 runs (164 atoms): 2,072 to 5,028 s each on 4 vCPUs (AMD EPYC, Intel Xeon).", "r²SCAN relaxation in our DFT code, 128 runs (164 atoms): 156 to 1,005 s each on 16 vCPUs (AMD EPYC, Intel Xeon).", "HSE06 single point in our DFT code, 4 runs (164 atoms): 430 to 716 s each on 16 vCPUs (AMD EPYC, Intel Xeon)."]}